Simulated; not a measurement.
{"formula": "BaAg2SnSeS3", "space_group": "P1", "property": "point defect", "of": {"defect": "La on Ba's site"}, "method": {"name": "r²SCAN+rVV10 supercell at one k-point, searched from several starting structures in PBEsol, corrected for its size, and set against HSE06's band edges", "program": "VASP 6.6.1, with our DFT code for the band edges and the permittivity, and pydefect 0.10.1 for the correction"}, "notes": ["Charges from +1 to −1 were calculated, in a supercell of 48 atoms whose images lie 10.9 Å apart. There, at one mean-value k-point, away from Γ, VASP relaxed twelve defect structures with PBEsol, and then, with r²SCAN+rVV10, the best at each charge that the defect held. A relaxation stops, often at its first step in the second functional, once it is predicted to gain under 4 meV more in the first or 8 meV in the second, and that gain is counted. One that runs out of steps may have up to 50 meV left. The size correction (after Kumagai and Oba) uses a static permittivity of 10.1 to 14.6 by axis.", "Where La has a partly filled d or f shell, its levels are less sure, since r²SCAN misplaces such a shell.", "This La has its usual valence at a charge of +1, so at −1 the last electrons may be trapped on the host's atoms beside it. Only the nearest neighbours are listed, so longer bonds may be left out.", "The remaining notes are on the crystal's structure and ground state.", "r²SCAN+rVV10 puts Cu's and Ag's filled d levels too high, so such a compound's gap is typically 0.6 to 1.1 eV too narrow, and can close."], "caution": "Some of these results are doubtful; see the notes after them.", "structure": {"cell": {"a": 6.4, "b": 6.44, "c": 6.487, "alpha": 115.2, "beta": 111.86, "gamma": 101.19}, "sites": [["Ag", "1a", 0, 0, 0], ["Ag", "1a", 0.3861, 0.356, 1.0005], ["Ba", "1a", 0.7019, 0.1931, 0.512], ["Sn", "1a", 0.1956, 0.6853, 0.4907], ["Se", "1a", 0.2312, 0.7214, 0.9069], ["S", "1a", 0.1741, 0.0612, 0.5101], ["S", "1a", 0.5612, 0.6531, 0.4849], ["S", "1a", 0.8306, 0.3162, 0.105]], "relaxed_in": "r²SCAN+rVV10", "starting_structure": "a calculated one from the Open Quantum Materials Database"}, "values": {"host_band_gap_eV": 1.21, "stable_charges": [1, -1], "further_charges_may_be_stable": true, "transition_levels": [{"charges": "+1/-1", "above_valence_band_eV": 0.81, "below_conduction_band_eV": 0.4}], "formation_energy_with_fermi_level_at_valence_band_top_eV": {"+1": 0.68, "-1": 2.29}, "formation_energy_with_fermi_level_in_mid_gap_eV": 1.29, "growth_for_these_energies": {"favours_the_defect": "most", "chemical_potentials_from_elements_at_0_K_eV": {"La": -5.69, "Ba": -4.74}, "in_equilibrium_with": ["elemental Ag", "solid BaAg₂SnS₄ from the Materials Project", "solid BaAg₂SnSe₄ from the Materials Project", "solid Ag₂Se from the Materials Project", "solid AgSnSe₂ from the Materials Project", "solid La₃AgSnS₇ from the Materials Project"]}}, "ground_state": {"method": "r²SCAN+rVV10", "program": "our DFT code", "energy_above_hull_meV_per_atom": 4, "magnetic_order": "none"}, "notes_on_the_results": {"notes": ["Aligned by the mean electrostatic potential, HSE06's valence-band top lies 0.37 eV below r²SCAN+rVV10's, and its conduction-band bottom 0.21 eV above r²SCAN+rVV10's, whose gap is 0.62 eV with the supercell's settings. These values leave out spin–orbit coupling, which hardly changes the ground state's gap. Unless it is said below, a deep level stays put while those edges move, so its depth changes by that edge's shift.", "The level (+1/−1) takes more than one electron at once, but there the charge 0 lies 0.08 eV higher with its electron self-trapped (and its self-interaction taken out), so near that a negative U isn't shown.", "At a charge of +1, it has 6 S at 3.11 to 3.15 Å, 2 Se at 3.20 to 3.25 Å and 4 Ag at 3.82 to 4.02 Å, where Ba had 6 S at 3.30 to 3.38 Å, 2 Se at 3.35 Å and 4 Ag at 3.87 to 4.00 Å. At a charge of −1, it has 6 S at 2.83 to 3.21 Å, 2 Se at 3.09 to 3.24 Å and 4 Ag at 3.81 to 3.89 Å, where Ba had 6 S at 3.30 to 3.38 Å, 2 Se at 3.35 Å and 4 Ag at 3.87 to 4.00 Å, and one S atom has moved 1.0 Å off its site.", "These energies put the crystal 4 meV per atom above its competing phases of other formulas, which is within the functional's error, so it is taken as level with them, which narrows the chemical potentials' range or fixes them.", "The following capture's numbers are only for information, and aren't settled, since one of its two states is never stable. At a charge of 0 the defect can capture a hole from the valence-band top, which frees 0.89 eV. The atoms then move, by 3.7 amu^½ Å in mass-weighted distance, and give 0.63 eV to phonons, so the emission peaks at 0.26 eV. Of that relaxation, 0.12 eV is the correction for the cell's size, mostly for the ions' polarisation beyond it. The motion and its forces are only those within the cell. By the forces that set off that motion, the phonons' mean energy is 28 meV, and so the Huang–Rhys factor is 22. That makes the band 0.32 eV wide at half its height in the cold, and 0.45 eV at 300 K. The two states' parabolas cross 0.03 eV up, which is the classical barrier to capture without light. Any error in HSE06's gap passes into these energies. This capture is at the level (+1/0), 0.89 eV above the valence-band top and 0.32 eV below the conduction-band bottom. That isn't among the levels above, since the state at a charge of 0 misses being stable by 0.08 eV where it comes nearest. In that state the electron traps itself. 27% of its orbital is on one Sn, with 38% in all on three S, 11% on one Se and 6% on one La, up to 4.9 Å away. The Sn's 3 bonds to S, of 2.41 Å, lengthen by between 0.11 and 0.19 Å, and its bond to Se, of 2.53 Å, lengthens by 0.11 Å.", "With the Fermi level at the valence-band top, the formation energy is 1.57 eV at a charge of 0. By these runs that charge is never stable."], "on_the_method": {"known_error": "Twenty donors' levels were 0.15 eV from measured ones on average, but the seven deeper than 0.1 eV were 0.4 off and the worst 1.4; formation energies were 0.5 eV off for Schottky and Frenkel pairs, nearly all in halides, and a like calculation of neutral oxygen vacancies was 0.8 eV off."}}, "run_times": {"this_property": ["Our DFT code, r²SCAN single point (8 atoms, 4×4×4 k-mesh): 13 s on 4 vCPUs (AMD EPYC).", "Our DFT code, r²SCAN single point (8 atoms, 6×6×6 k-mesh): 13 s on 16 vCPUs (AMD EPYC).", "Our DFT code, r²SCAN single point with band energies (8 atoms, 5×5×5 k-mesh, bands at 373 k-points): 24 s on 16 vCPUs (AMD EPYC).", "Our DFT code, r²SCAN single point with band energies, 2 runs (8 atoms, 5×5×5 k-mesh): 21 s (bands at 15 k-points) and 25 s (bands at 30 k-points) on 4 vCPUs (AMD EPYC).", "Our DFT code, HSE06 single point with band energies (8 atoms, 100 k-points, bands at 2 k-points): 5.1 min on 16 vCPUs (AMD EPYC).", "Our DFT code, r²SCAN single point with band energies (8 atoms, 5×5×5 k-mesh, bands at 4 k-points): 26 s on 4 vCPUs (AMD EPYC).", "Our DFT code, r²SCAN DFPT Γ-point phonons, permittivity and Born charges with their ground state (8 atoms, 5×5×5 k-mesh, further k-points of its own for the field's response): 73 s on 16 vCPUs (AMD EPYC).", "pydefect, finite-size charge corrections, 17 runs: 2 to 3 s each on 4 vCPUs (AMD EPYC), summing to 40 s.", "Its runs, timed or not, include those on the perfect crystal, and any on an element, but not those behind its hull of competing phases."]}}